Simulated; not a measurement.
{"formula": "BaAg4In4", "space_group": "P4_2/nmc", "property": "plasma frequency and Fermi velocity", "method": {"name": "r²SCAN", "program": "The DFT code and BoltzTraP2 26.3.1", "known_error": "In our tests on 28 metals, its plasma frequencies missed the measured ones by 13% in the median and were mostly too high, most of all in the magnets Fe and FeSn, at 1.7 and 2.6 times the measured."}, "notes": ["BoltzTraP2 interpolated the bands from 825 irreducible k-points. The sums over the Fermi surface are at 300 K, without spin–orbit coupling. The plasma frequency is Drude's, unscreened. All electrons are taken to have one mean free path λ, which isn't calculated. Correlations that make electrons heavier are left out."], "values": {"plasma_frequency_eV": 4.48, "rms_fermi_velocity_1e5_m_per_s": 6.69, "resistivity_times_mean_free_path_1e-16_ohm_m2": 17.7, "lowest_plasma_frequency_eV": 3.79, "highest_plasma_frequency_eV": 4.78, "resistivity_times_mean_free_path_along_best_axis_1e-16_ohm_m2": 15.8, "resistivity_times_mean_free_path_along_worst_axis_1e-16_ohm_m2": 23.5}, "structure": {"origin_choice": 2, "cell": {"a": 6.796, "c": 9.572}, "sites": [["Ba", "2a", 0.75, 0.25, 0.75], ["Ag", "8g", 0.25, 0.0458, 0.5667], ["In", "8g", 0.25, 0.0177, 0.8605]], "relaxed_in": "r²SCAN", "starting_structure": "a calculated one from the Alexandria database"}, "ground_state": {"method": "r²SCAN", "program": "dft", "energy_above_hull_meV_per_atom": 60, "magnetic_order": "none"}, "notes_on_the_results": {"notes": ["The plasma frequency is 4.78 eV in the ab plane and 3.79 along c, with a root mean square of 4.48. On their own k-mesh, these sums have 0.42 states per eV and atom at the Fermi level.", "The resistivity times λ is 15.8 × 10⁻¹⁶ Ω m² in the ab plane and 23.5 along c, with a harmonic mean of 17.7."]}, "run_times": {"this_property": ["r²SCAN single point with band energies, 10 runs (18 atoms, 96 k-points): from 17 s (bands at 30 k-points) to 2.4 min (bands at 320 k-points) on 16 vCPUs, summing to 11 min.", "BoltzTraP2, band interpolation and Boltzmann transport, 5 runs (18 atoms, 8 bands): from 4 s (30 irreducible k-points) to 9 s (825 irreducible k-points) on 4 vCPUs (AMD EPYC), summing to 29 s.", "Together these used 2.8 vCPU-hours."]}}